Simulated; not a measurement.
{"formula": "CrMn2Fe6", "space_group": "C2/m", "property": "Bader charges", "method": {"name": "r²SCAN, with Bader's analysis of the density", "program": "our DFT code", "known_error": "In our tests on over 100 crystals, our DFT code's and VASP's mean charges of an element differed by 0.01 e in the median, and by about 0.3 e at most, in perchlorates, where our DFT code's match a calculation with all the electrons."}, "notes": ["Sites are numbered by element in the order of the structure's list, and are given only where an element's atoms differ by 0.05 e or more.", "A Bader charge is not an oxidation state: in a salt it's usually smaller, and in an alloy it also counts how the atoms share the space.", "Our own script averages the atoms' charges, and gives any maximum of the density on a bond between two like atoms of a non-metal or metalloid to those atoms.", "Electrons between the atoms, as in an electride, count as an atom's unless the density has a maximum there.", "The remaining notes are on the crystal's structure and ground state.", "r²SCAN puts the magnetic metals Cr, Fe and Co too low in energy beside many of their compounds, so one that has been made can seem unstable, most of all where that element is among its competing phases.", "r²SCAN can give a metal moments that are too large, or that the real one lacks, and can choose the wrong order."], "values": {"mean_charges_e": {"Cr": 0.41, "Mn": 0.2, "Fe": -0.13}, "charges_of_unlike_sites_e": {"Fe1": -0.09, "Fe2": -0.14, "Fe3": -0.18}, "mean_basin_volumes_Å3": {"Cr": 11.9, "Mn": 11.9, "Fe": 12.5}}, "structure": {"cell": {"a": 12.015, "b": 4.157, "c": 4.795, "beta": 112.25}, "sites": [["Cr", "2a", 0, 0, 0], ["Mn", "4i", 0.1154, 0, 0.5569], ["Fe", "4i", 0.2301, 0, 0.1296], ["Fe", "4i", 0.3346, 0, 0.6734], ["Fe", "4i", 0.4474, 0, 0.2289]], "relaxed_in": "r²SCAN", "starting_structure": "a calculated one from the Alexandria database"}, "ground_state": {"method": "r²SCAN", "program": "our DFT code", "energy_above_hull_meV_per_atom": 76, "magnetic_order": "ferrimagnetic"}, "run_times": {"this_property": ["Our DFT code, r²SCAN single point with Bader charges (9 atoms, 880 k-points, spin-polarised): 84 s on 16 vCPUs (AMD EPYC)."]}}